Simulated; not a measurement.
{"material": "TiAl(101) on YF₃(001) (β-YF₃ structure)", "family": "metal films on oxides and halides", "design": {"metal": "TiAl(101)", "substrate": "YF3(001)"}, "interface": "TiAl(101) on YF₃(001) (β-YF₃ structure)", "metal_structure": "L1₀", "model": "A clean film on a clean face, at 0 K. It is strained to a common cell with at least six of its atoms to a layer, and never to a smaller one or a multiple of that, even where the two lattices match, so it usually meets the face at many different sites. The work of adhesion is the work to part them, or twice the metal's surface energy if that is less. The contact angle follows from it by the Young–Dupré equation.", "method": "r²SCAN+rVV10 with PAW at 450 eV, in the DFT code. The learned potential PET-MAD searched for the face's reconstruction and the film's placing, and DFT relaxed the lowest that it found, with the ceramic's lower half held and the film's outer layers rigid. There is no dipole correction. Each material's crystal and surface energy, and an insulator's band edges, were calculated once beforehand, and aren't among this design's timed runs.", "check_against_measurements": {"summary": "The work of adhesion was compared with published wetting, mostly read at second hand (Harding 1970, Ogino 1973, Li 1992, Gladkikh 2015, and others). Nearly all is of liquid drops, whose works were divided by 0.78, the median ratio of the liquids' measured tensions to the calculated surface energies. On 46 pairs, changes were 0.73 J/m² off, against 0.84 for predicting none, but changes of substrate alone were no better than predicting none, and Fe, Co and Ni on silica came out about 1 J/m² too low. So the least change is supported only for a change of metal. A single contact angle, fitted to all pairs, does better, at 0.60. Pairs that reacted in the laboratory were left out, though some are allowed here, such as Ti on MgO. The angle was not scored, and the height and the barrier are unchecked. Three pairs that were found later, on Y₂O₃ and BaTiO₃, were missed by 0.4 to 0.6 J/m², and leave those figures nearly as they are. Only 16 of the listed crystals were compared, so the rest are unchecked, as are films of Sb, Bi and compounds.", "properties": {"work of adhesion": {"bar": "missed, with an error in a change of 0.73 J/m² where at most 0.45 was allowed, and 73% of signs right where 80% were needed", "least_change_taken_as_resolved": "0.8 J/m²"}}, "failed": {"a work of adhesion's change between two substrates": "an error in a change of 0.68 J/m², against a bar of 0.45 and 0.60 for predicting no change"}}, "known_limit": "The work to part is the strained film's, while the metal's surface energy is the unstrained one. The contact angle, the cap on the work of adhesion and any interface energy therefore mix the two, and may be biased where the strain changes the film's area by over 5%, as it does in this cell. The size of that bias wasn't calculated.", "warnings": ["The film is perfectly ordered, and none of its elements is let gather at a face. Its contact angle is only formal."], "work_of_adhesion_J_per_m2": 0.89, "work_to_part_J_per_m2": 0.89, "work_to_part_before_sides_relax_J_per_m2": 1.92, "work_to_part_by_PET_MAD_J_per_m2": 0.77, "given_back_as_sides_relax_J_per_m2": {"film": 0.28, "ceramic": 0.75}, "contact_angle_degrees": 124, "metal_surface_energy_J_per_m2": 2.05, "ceramic_surface_energy_mean_of_both_faces_J_per_m2": 1.05, "first_layer_above_highest_ceramic_atom_angstrom": 1.49, "first_layer_to_nearest_ceramic_atom": {"Al–F": {"least_angstrom": 2.83, "mean_angstrom": 3.15, "film_atoms": 10, "film_atoms_near_the_least": 5, "near_means_within_angstrom": 0.35}, "Al–Y": {"least_angstrom": 3.04, "mean_angstrom": 3.66, "film_atoms": 10, "film_atoms_near_the_least": 2, "near_means_within_angstrom": 0.35}, "Ti–F": {"least_angstrom": 2.01, "mean_angstrom": 2.52, "film_atoms": 10, "film_atoms_near_the_least": 7, "near_means_within_angstrom": 0.35}, "Ti–Y": {"least_angstrom": 3.15, "mean_angstrom": 3.61, "film_atoms": 10, "film_atoms_near_the_least": 3, "near_means_within_angstrom": 0.35}}, "in_the_top_angstrom_of_a_cell_of_the_bare_face": "3 F and 1 Y", "area_angstrom2": 130.6, "film_principal_strains": [0.0042, -0.0607], "angle_as_laid_between_film_shortest_in_plane_bond_and_face_shortest_repeat_degrees": 15.0, "k_mesh": [3, 2, 1], "electron_barrier_with_HSE06_edges_eV": 3.34, "ceramic_HSE06_gap_on_its_mesh_eV": 10.32, "barrier_range_over_the_middle_atoms_eV": 1.42, "barrier_definition": "The bulk's HSE06 conduction edge, lined up on the electrostatic potential at the slab's middle atoms, less the slab's r²SCAN+rVV10 Fermi level. The range is the span of those atoms' line-ups. That span is between single sites of a thin, relaxed slab, and isn't the mean's error. In 173 test designs the innermost atoms alone moved the mean by at most about 0.25 eV.", "bulk_HSE06_and_r2SCAN_edges_seconds_on_16_CPUs": 31, "crystals": ["YF₃ is indexed in Pnma, with a = 6.364 Å, b = 6.838 Å, c = 4.347 Å, as DFT relaxed it. It started from the Crystallography Open Database's entry 4124705, which PET-MAD relaxed first.", "TiAl is indexed in P4/mmm, with a = 2.806 Å, c = 4.057 Å, as DFT relaxed it. It started from the Materials Project's entry mp-1953, which PET-MAD relaxed first."], "structure_relaxed_by_PET_MAD": {"cell_angstrom": [[6.364, 6.838, 0.0], [-12.729, 6.838, 0.0], [0.0, 0.0, 28.587]], "elements": ["F", "F", "F", "F", "F", "F", "F", "F", "F", "Y", "Y", "Y", "Y", "Y", "Y", "F", "F", "F", "F", "F", "F", "F", "F", "F", "F", "F", "F", "F", "F", "F", "F", "F", "F", "Y", "Y", "Y", "Y", "Y", "Y", "F", "F", "F", "F", "F", "F", "F", "F", "F", "F", "F", "F", "F", "F", "F", "F", "F", "F", "Y", "Y", "Y", "Y", "Y", "Y", "F", "F", "F", "F", "F", "F", "F", "F", "F", "F", "F", "F", "F", "F", "F", "F", "F", "F", "Y", "Y", "Y", "Y", "Y", "Y", "F", "F", "F", "F", "F", "F", "F", "F", "F", "Ti", "Ti", "Ti", "Ti", "Ti", "Ti", "Ti", "Ti", "Ti", "Ti", "Al", "Al", "Al", "Al", "Al", "Al", "Al", "Al", "Al", "Al", "Ti", "Ti", "Ti", "Ti", "Ti", "Ti", "Ti", "Ti", "Ti", "Ti", "Al", "Al", "Al", "Al", "Al", "Al", "Al", "Al", "Al", "Al", "Ti", "Ti", "Ti", "Ti", "Ti", "Ti", "Ti", "Ti", "Ti", "Ti", "Al", "Al", "Al", "Al", "Al", "Al", "Al", "Al", "Al", "Al", "Ti", "Ti", "Ti", "Ti", "Ti", "Ti", "Ti", "Ti", "Ti", "Ti", "Al", "Al", "Al", "Al", "Al", "Al", "Al", "Al", "Al", "Al"], "positions_angstrom": [[-3.843, 10.023, 5.501], [2.521, 3.184, 5.501], [-3.843, 3.184, 5.501], [-3.842, 7.071, 5.5], [-10.207, 7.071, 5.5], [2.522, 7.071, 5.5], [-6.093, 11.967, 6.167], [0.271, 5.128, 6.167], [-6.093, 5.128, 6.167], [-2.383, 8.547, 6.3], [-8.748, 8.547, 6.3], [-2.383, 1.709, 6.3], [-3.988, 11.966, 6.665], [2.376, 5.128, 6.665], [-3.988, 5.128, 6.665], [-0.283, 8.548, 6.825], [-6.647, 8.548, 6.825], [-0.283, 1.709, 6.825], [-2.026, 10.697, 6.897], [-8.39, 10.697, 6.897], [-2.026, 3.858, 6.897], [-8.39, 6.398, 6.897], [4.338, 6.398, 6.897], [-2.026, 6.398, 6.897], [-5.208, 10.618, 8.04], [1.156, 3.779, 8.04], [-5.208, 3.779, 8.04], [-11.573, 6.478, 8.039], [1.156, 6.478, 8.039], [-5.208, 6.478, 8.039], [-3.347, 8.548, 8.199], [-9.711, 8.548, 8.199], [3.018, 8.548, 8.199], [-7.102, 5.129, 8.245], [-7.102, 11.967, 8.245], [-0.738, 5.129, 8.245], [-5.532, 8.548, 8.853], [0.832, 1.71, 8.853], [0.832, 8.548, 8.853], [-9.408, 5.129, 8.955], [3.321, 5.129, 8.955], [-3.043, 5.129, 8.955], [-1.056, 9.826, 9.094], [-7.421, 9.826, 9.094], [-1.056, 2.987, 9.094], [-1.056, 7.271, 9.094], [-7.421, 7.271, 9.094], [5.308, 7.271, 9.094], [-4.182, 9.829, 10.299], [2.17, 3.011, 10.267], [-4.266, 2.949, 10.28], [-4.18, 7.284, 10.278], [-10.554, 7.285, 10.276], [2.145, 7.264, 10.292], [-6.166, 11.939, 10.422], [0.197, 5.066, 10.417], [-6.176, 5.138, 10.404], [-2.324, 8.575, 10.541], [-8.668, 8.548, 10.527], [-2.313, 1.686, 10.516], [-3.918, 11.974, 11.055], [2.43, 5.145, 10.97], [-4.052, 5.148, 10.912], [-0.185, 8.544, 11.274], [-6.462, 8.564, 11.155], [-0.113, 1.737, 11.139], [-1.958, 10.648, 11.336], [-8.502, 10.729, 11.48], [-2.23, 3.834, 11.34], [-8.362, 6.432, 11.278], [4.303, 6.425, 11.439], [-2.149, 6.361, 11.615], [-5.238, 10.702, 12.542], [1.365, 3.925, 12.568], [-5.103, 3.922, 12.538], [-11.603, 6.392, 12.452], [0.958, 6.465, 12.529], [-5.16, 6.398, 12.552], [-3.246, 8.608, 12.579], [-9.642, 8.505, 12.524], [3.077, 8.522, 12.538], [-7.187, 5.183, 12.759], [-7.109, 11.937, 12.799], [-0.715, 4.883, 12.521], [-5.344, 8.568, 13.135], [1.031, 1.681, 13.138], [1.054, 8.626, 13.125], [-9.309, 5.115, 13.181], [3.609, 5.613, 13.838], [-2.726, 4.684, 14.334], [-0.684, 10.003, 13.867], [-7.341, 9.786, 13.645], [-0.787, 2.914, 13.389], [-0.211, 5.388, 14.555], [-7.322, 7.338, 13.551], [5.756, 7.086, 13.947], [1.034, 5.482, 16.166], [-1.533, 4.784, 16.104], [-5.382, 8.903, 16.331], [-4.02, 4.114, 15.931], [-9.164, 12.919, 15.763], [-7.789, 8.304, 15.288], [-6.637, 3.482, 15.932], [-10.361, 7.577, 16.248], [-2.847, 9.612, 16.063], [-12.958, 6.858, 15.967], [-9.801, 10.216, 16.068], [-12.304, 9.525, 16.205], [-3.457, 6.966, 16.102], [-2.147, 2.039, 16.18], [-7.206, 10.957, 16.151], [-5.973, 6.16, 16.033], [1.678, 8.202, 16.105], [-8.509, 5.548, 16.087], [-0.906, 7.62, 16.215], [-4.705, 11.653, 15.944], [-10.8, 8.984, 18.514], [-13.36, 8.286, 18.47], [-4.456, 5.588, 18.366], [3.18, 7.578, 18.42], [-8.238, 9.61, 18.355], [-6.976, 4.864, 18.456], [0.64, 6.923, 18.477], [-3.175, 11.082, 18.403], [-1.903, 6.256, 18.459], [-5.716, 10.366, 18.508], [-10.15, 11.705, 18.377], [-0.001, 4.21, 18.432], [-3.795, 8.328, 18.459], [-2.556, 3.517, 18.396], [-7.639, 12.406, 18.37], [-6.368, 7.6, 18.435], [-5.086, 2.837, 18.357], [-8.885, 6.94, 18.43], [-1.269, 9.027, 18.414], [-11.46, 6.255, 18.4], [-11.217, 10.523, 20.78], [-1.034, 3.001, 20.78], [-4.853, 7.104, 20.78], [-3.58, 2.317, 20.78], [-8.672, 11.207, 20.78], [-7.399, 6.42, 20.78], [0.238, 8.472, 20.78], [-9.945, 5.736, 20.78], [-2.307, 7.788, 20.78], [-6.126, 11.891, 20.78], [2.148, 6.42, 20.78], [-0.398, 5.736, 20.78], [-4.217, 9.839, 20.78], [-2.944, 5.052, 20.78], [-8.035, 13.942, 20.78], [-6.762, 9.156, 20.78], [-5.489, 4.369, 20.78], [-9.308, 8.472, 20.78], [-1.671, 10.523, 20.78], [-11.854, 7.788, 20.78], [1.099, 5.234, 23.087], [-1.446, 4.55, 23.087], [-5.265, 8.653, 23.087], [-3.992, 3.866, 23.087], [-9.084, 12.756, 23.087], [-7.811, 7.969, 23.087], [-6.538, 3.182, 23.087], [-10.356, 7.286, 23.087], [-2.719, 9.337, 23.087], [-12.902, 6.602, 23.087], [-9.72, 10.021, 23.087], [-12.266, 9.337, 23.087], [-3.356, 6.602, 23.087], [-2.083, 1.815, 23.087], [-7.174, 10.705, 23.087], [-5.901, 5.918, 23.087], [1.736, 7.969, 23.087], [-8.447, 5.234, 23.087], [-0.81, 7.286, 23.087], [-4.628, 11.388, 23.087]]}, "structure_relaxed_by_DFT": {"cell_angstrom": [[6.364, 6.838, 0.0], [-12.729, 6.838, 0.0], [0.0, 0.0, 28.587]], "elements": ["F", "F", "F", "F", "F", "F", "F", "F", "F", "Y", "Y", "Y", "Y", "Y", "Y", "F", "F", "F", "F", "F", "F", "F", "F", "F", "F", "F", "F", "F", "F", "F", "F", "F", "F", "Y", "Y", "Y", "Y", "Y", "Y", "F", "F", "F", "F", "F", "F", "F", "F", "F", "F", "F", "F", "F", "F", "F", "F", "F", "F", "Y", "Y", "Y", "Y", "Y", "Y", "F", "F", "F", "F", "F", "F", "F", "F", "F", "F", "F", "F", "F", "F", "F", "F", "F", "F", "Y", "Y", "Y", "Y", "Y", "Y", "F", "F", "F", "F", "F", "F", "F", "F", "F", "Ti", "Ti", "Ti", "Ti", "Ti", "Ti", "Ti", "Ti", "Ti", "Ti", "Al", "Al", "Al", "Al", "Al", "Al", "Al", "Al", "Al", "Al", "Ti", "Ti", "Ti", "Ti", "Ti", "Ti", "Ti", "Ti", "Ti", "Ti", "Al", "Al", "Al", "Al", "Al", "Al", "Al", "Al", "Al", "Al", "Ti", "Ti", "Ti", "Ti", "Ti", "Ti", "Ti", "Ti", "Ti", "Ti", "Al", "Al", "Al", "Al", "Al", "Al", "Al", "Al", "Al", "Al", "Ti", "Ti", "Ti", "Ti", "Ti", "Ti", "Ti", "Ti", "Ti", "Ti", "Al", "Al", "Al", "Al", "Al", "Al", "Al", "Al", "Al", "Al"], "positions_angstrom": [[-3.843, 10.023, 5.501], [2.521, 3.184, 5.501], [-3.843, 3.184, 5.501], [-3.842, 7.071, 5.5], [-10.207, 7.071, 5.5], [2.522, 7.071, 5.5], [-6.093, 11.967, 6.167], [0.271, 5.128, 6.167], [-6.093, 5.128, 6.167], [-2.383, 8.547, 6.3], [-8.748, 8.547, 6.3], [-2.383, 1.709, 6.3], [-3.988, 11.966, 6.665], [2.376, 5.128, 6.665], [-3.988, 5.128, 6.665], [-0.283, 8.548, 6.825], [-6.647, 8.548, 6.825], [-0.283, 1.709, 6.825], [-2.026, 10.697, 6.897], [-8.39, 10.697, 6.897], [-2.026, 3.858, 6.897], [-8.39, 6.398, 6.897], [4.338, 6.398, 6.897], [-2.026, 6.398, 6.897], [-5.208, 10.618, 8.04], [1.156, 3.779, 8.04], [-5.208, 3.779, 8.04], [-11.573, 6.478, 8.039], [1.156, 6.478, 8.039], [-5.208, 6.478, 8.039], [-3.347, 8.548, 8.199], [-9.711, 8.548, 8.199], [3.018, 8.548, 8.199], [-7.102, 5.129, 8.245], [-7.102, 11.967, 8.245], [-0.738, 5.129, 8.245], [-5.532, 8.548, 8.853], [0.832, 1.71, 8.853], [0.832, 8.548, 8.853], [-9.408, 5.129, 8.955], [3.321, 5.129, 8.955], [-3.043, 5.129, 8.955], [-1.056, 9.826, 9.094], [-7.421, 9.826, 9.094], [-1.056, 2.987, 9.094], [-1.056, 7.271, 9.094], [-7.421, 7.271, 9.094], [5.308, 7.271, 9.094], [-4.171, 9.836, 10.253], [2.187, 3.02, 10.244], [-4.257, 2.943, 10.247], [-4.17, 7.276, 10.24], [-10.541, 7.283, 10.245], [2.16, 7.249, 10.261], [-6.137, 11.937, 10.33], [0.198, 5.052, 10.381], [-6.155, 5.125, 10.322], [-2.329, 8.58, 10.549], [-8.659, 8.542, 10.557], [-2.305, 1.679, 10.528], [-3.923, 11.976, 11.056], [2.439, 5.148, 11.024], [-4.061, 5.152, 10.931], [-0.167, 8.534, 11.206], [-6.434, 8.558, 11.106], [-0.091, 1.72, 11.088], [-1.953, 10.646, 11.321], [-8.489, 10.726, 11.438], [-2.247, 3.841, 11.301], [-8.35, 6.415, 11.244], [4.329, 6.417, 11.397], [-2.149, 6.358, 11.596], [-5.246, 10.69, 12.472], [1.327, 3.899, 12.534], [-5.122, 3.906, 12.479], [-11.657, 6.387, 12.4], [0.942, 6.45, 12.452], [-5.196, 6.399, 12.486], [-3.288, 8.595, 12.512], [-9.701, 8.486, 12.492], [3.044, 8.51, 12.484], [-7.208, 5.169, 12.792], [-7.119, 11.905, 12.811], [-0.738, 4.864, 12.51], [-5.365, 8.569, 13.165], [0.988, 1.646, 13.173], [1.027, 8.61, 13.11], [-9.344, 5.142, 13.114], [3.533, 5.544, 13.674], [-2.666, 4.729, 14.234], [-0.698, 9.966, 13.806], [-7.351, 9.756, 13.531], [-0.838, 2.872, 13.262], [-0.224, 5.442, 14.52], [-7.361, 7.334, 13.482], [5.673, 7.06, 13.923], [1.059, 5.46, 16.128], [-1.512, 4.733, 16.031], [-5.378, 8.86, 16.298], [-3.967, 4.09, 15.873], [-9.174, 12.858, 15.627], [-7.843, 8.249, 15.253], [-6.62, 3.477, 15.918], [-10.38, 7.521, 16.219], [-2.815, 9.559, 16.093], [-12.996, 6.801, 15.971], [-9.794, 10.17, 16.057], [-12.304, 9.495, 16.197], [-3.444, 6.953, 16.062], [-2.131, 2.039, 16.169], [-7.218, 10.914, 16.111], [-5.963, 6.137, 15.974], [1.703, 8.179, 16.044], [-8.501, 5.507, 16.073], [-0.88, 7.622, 16.197], [-4.694, 11.597, 15.907], [-10.782, 8.986, 18.491], [-13.348, 8.277, 18.473], [-4.447, 5.594, 18.312], [3.201, 7.568, 18.38], [-8.223, 9.6, 18.346], [-6.955, 4.846, 18.45], [0.668, 6.917, 18.452], [-3.162, 11.092, 18.391], [-1.89, 6.279, 18.402], [-5.717, 10.383, 18.468], [-10.135, 11.694, 18.331], [0.012, 4.205, 18.384], [-3.792, 8.334, 18.429], [-2.536, 3.515, 18.365], [-7.632, 12.391, 18.324], [-6.36, 7.595, 18.395], [-5.058, 2.829, 18.306], [-8.877, 6.935, 18.379], [-1.251, 9.026, 18.388], [-11.452, 6.256, 18.375], [-11.211, 10.545, 20.737], [-1.028, 3.023, 20.737], [-4.847, 7.126, 20.737], [-3.574, 2.339, 20.737], [-8.666, 11.229, 20.737], [-7.393, 6.442, 20.737], [0.244, 8.494, 20.737], [-9.938, 5.758, 20.737], [-2.301, 7.81, 20.737], [-6.12, 11.913, 20.737], [2.154, 6.442, 20.737], [-0.392, 5.758, 20.737], [-4.21, 9.861, 20.737], [-2.938, 5.074, 20.737], [-8.029, 13.964, 20.737], [-6.756, 9.177, 20.737], [-5.483, 4.39, 20.737], [-9.302, 8.493, 20.737], [-1.665, 10.545, 20.737], [-11.848, 7.81, 20.737], [1.106, 5.256, 23.045], [-1.44, 4.572, 23.045], [-5.259, 8.675, 23.045], [-3.986, 3.888, 23.045], [-9.078, 12.778, 23.045], [-7.805, 7.991, 23.045], [-6.532, 3.204, 23.045], [-10.35, 7.307, 23.045], [-2.713, 9.359, 23.045], [-12.896, 6.623, 23.045], [-9.714, 10.042, 23.045], [-12.26, 9.359, 23.045], [-3.35, 6.623, 23.045], [-2.077, 1.836, 23.045], [-7.168, 10.726, 23.045], [-5.895, 5.94, 23.045], [1.742, 7.991, 23.045], [-8.441, 5.256, 23.045], [-0.804, 7.307, 23.045], [-4.622, 11.41, 23.045]]}, "notes_on_the_results": {"warnings": ["The ceramic's top, from which the height is taken, is at its highest F, and 0.68 Å above the bare face's. Of the atoms in its outer 1 Å, 3 of 9 F have risen by 0.49 to 1.05 Å, 2 of 3 Y have risen by 0.12 to 0.13 Å and 3 of 9 F have sunk by 0.31 to 0.58 Å. The rest have kept their heights within 0.1 Å."]}, "run_times": ["search of a film's placings with PET-MAD (176 atoms): 153 s on 16 vCPUs (Intel Xeon).", "r²SCAN+rVV10 relaxation of a slab, 6 runs (80 to 176 atoms): 43 to 877 s each on 16 vCPUs (AMD EPYC, Intel Xeon).", "r²SCAN+rVV10 levels of a slab (176 atoms): 86 s on 16 vCPUs (AMD EPYC)."]}